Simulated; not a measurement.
{"formula": "PbCu2O2", "space_group": "C2/c", "property": "relaxed structure and ground state", "method": {"name": "PBE", "program": "VASP 6.6.1", "in_general": "The crystal is relaxed with density functional theory in VASP, a plane-wave PAW code, using PBE, a GGA functional, with spin. DFT starts from a learned potential's guess (PET-MAD or PET-OMat) where that lies near the starting structure, and from the starting structure too where the guess goes far. A few collinear magnetic orders are tried wherever a moment survives, and the relaxation keeps the starting symmetry unless such an order lowers it. All this is at 0 K, for perfectly ordered crystals, without zero-point energy, spin–orbit coupling, a Hubbard U or long-range dispersion forces. VASP gives the energies, forces and stresses, and our own optimiser moves the atoms and the cell, with the stress corrected for the finite cutoff.", "caveats": ["Spin–orbit coupling, which is left out, may narrow or close this gap. In our tests on 186 insulators with lead, pooled over methods from PBE and r²SCAN to hybrids and G₀W₀, it took 0.3 eV off the gap in the median, and up to 1.4."]}, "values": {"volume_Å3_per_atom": 15.81, "density_g_per_cm3": 7.69, "formation_energy_eV_per_atom": -0.682, "band_gap_eV": 0.66, "least_direct_gap_eV": 0.81, "magnetic_order": "none"}, "structure": {"cell": {"a": 8.253, "b": 8.483, "c": 6.093, "beta": 132.14}, "sites": [["Pb", "4e", 0, 0.3735, 0.25], ["Cu", "4a", 0, 0, 0], ["Cu", "4c", 0.25, 0.25, 0], ["O", "8f", 0.1728, 0.1775, 0.2073]], "relaxed_in": "PBE", "starting_structure": "a measured one from the Crystallography Open Database", "before_relaxation": {"space_group": "C2/c", "cell": {"a": 8.222, "b": 8.289, "c": 6.015, "beta": 132.62}, "sites": [["Pb", "4e", 0, 0.3725, 0.25], ["Cu", "4a", 0, 0, 0], ["Cu", "4c", 0.25, 0.25, 0], ["O", "8f", 0.1708, 0.1833, 0.2101]]}}, "measured": ["Measured at an unlisted temperature: a = 8.222 Å, b = 8.289 Å, c = 6.015 Å and β = 132.62° (Szillat and Teske, Zeitschrift für anorganische und allgemeine Chemie 620, 1307, 1994; COD 1535315). The relaxed volume is 4.9% larger. In the measured cell, the relaxed fractional coordinates put every atom within 0.06 Å of its measured place."], "notes_on_the_results": {"notes": ["Relaxed PbCu₂O₂: space group C2/c, 10 atoms in the primitive cell, 15.81 Å³ per atom, 7.69 g/cm³", "Neighbours: Pb has 4 O (2 at 2.32 and 2 at 2.54 Å) [PbO₄, all to one side, with angles of 80, 86, 88 and 160°]. Cu1 has 2 O at 1.87 Å (180° apart). Cu2 has 2 O at 1.86 Å (180° apart). O has 2 Cu at 1.86 and 1.87 Å (105° apart) and 2 Pb at 2.32 and 2.54 Å. The shortest Cu–Cu distance is 2.96 Å, Pb–Cu 3.45 Å and Pb–Pb 3.72 Å.", "Formation energy: −0.682 eV per atom, from fcc Pb (space group Fm-3m), fcc Cu (space group Fm-3m) and O₂ molecules.", "Magnetism: no moments survive from a start with parallel spins.", "Band gap (PBE): 0.66 eV, indirect, from a point near k = (0.29, 0.02, −0.44) to the zone-boundary point k = (0, 1, 0). The least direct gap is 0.81 eV, at the zone-boundary point k = (0, 1, 0). Spin–orbit coupling, which is left out, may narrow or close this gap. In our tests on 186 insulators with lead, pooled over methods from PBE and r²SCAN to hybrids and G₀W₀, it took 0.3 eV off the gap in the median, and up to 1.4. Here k is in the reciprocal axes of the conventional cell."]}, "run_times": {"this_calculation": ["VASP, PBE single point, 3 runs (10 atoms): from 55 s (32 k-points, spin-polarised, light settings) to 73 s (128 k-points) on 16 vCPUs (AMD EPYC), summing to 3.2 min.", "The learned potential PET-OMat, finite-difference Hessian to precondition DFT's relaxation (10 atoms): 9 s on 4 vCPUs (AMD EPYC).", "VASP, PBE relaxation (10 atoms, 4×4×4 k-mesh, 4 steps): 2.0 min on 16 vCPUs (Intel Xeon).", "VASP, PBE single point with band energies (10 atoms, 5×5×5 k-mesh, bands at 338 k-points): 5.2 min on 16 vCPUs (Intel Xeon).", "Together these used 2.8 vCPU-hours."]}}